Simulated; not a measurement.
{"formula": "Cu2HfTe2S", "space_group": "C2/m", "property": "point defect", "of": {"defect": "Co on Hf's site"}, "method": {"name": "r²SCAN supercell at one k-point, searched from several starting structures in PBEsol, corrected for its size, and set against HSE06's band edges", "program": "VASP 6.6.1, with our DFT code for the band edges and the permittivity, and pydefect 0.10.1 for the correction", "known_error": "Twenty-nine levels of Ti to Cu, nearly all in tetrahedral semiconductors, were 0.2 eV from measured ones on average, but both in gaps of over 3.5 eV were 0.8 too high; formation energies were 0.5 eV off for Schottky and Frenkel pairs, nearly all in halides, and a like calculation of neutral oxygen vacancies was 0.8 eV off; those tests had no host whose gap r²SCAN closes."}, "notes": ["Charges from +1 to −3 were calculated, in a supercell of 48 atoms whose images lie 10.8 Å apart. There, at one mean-value k-point, away from Γ, VASP relaxed 27 defect structures with PBEsol, and then, with r²SCAN, the best at each charge that the defect held. A relaxation stops, often at its first step in the second functional, once it is predicted to gain under 4 meV more in the first or 8 meV in the second, and that gain is counted. One that runs out of steps may have up to 50 meV left. The size correction (after Kumagai and Oba) uses a static permittivity of 10 to 26 by axis, from our DFT code's perturbation theory with r²SCAN. That functional gives this crystal a direct gap of only 0.38 eV, so the permittivity is a rough one, from a coarse k-mesh that avoids the points of high symmetry.", "Only the nearest neighbours are listed, so longer bonds may be left out.", "The remaining notes are on the crystal's structure and ground state.", "r²SCAN puts Cu's and Ag's filled d levels too high, so such a compound's gap is typically 0.6 to 1.1 eV too narrow, and can close."], "caution": "Some of these results are doubtful; see the notes after them.", "structure": {"cell": {"a": 20.422, "b": 3.977, "c": 7.238, "beta": 103.85}, "sites": [["Cu", "4i", 0.0536, 0, 0.1445], ["Cu", "4i", 0.2872, 0, 0.5806], ["Hf", "4i", 0.3565, 0, 0.9692], ["Te", "4i", 0.0689, 0, 0.7899], ["Te", "4i", 0.2511, 0, 0.2164], ["S", "4i", 0.403, 0, 0.6972]], "relaxed_in": "r²SCAN", "starting_structure": "a calculated one from the Open Quantum Materials Database"}, "values": {"host_band_gap_eV": 0.4, "stable_charges": [0, -1], "further_charges_may_be_stable": true, "transition_levels": [{"charges": "0/-1", "above_valence_band_eV": null, "below_conduction_band_eV": null}], "formation_energy_with_fermi_level_at_valence_band_top_eV": {"0": null, "-1": 1.43, "-2": 1.88, "-3": 3.05}, "formation_energy_with_fermi_level_in_mid_gap_eV": 1.23, "growth_for_these_energies": {"favours_the_defect": "most", "chemical_potentials_from_elements_at_0_K_eV": {"Co": -0.15, "Hf": -2.68}, "in_equilibrium_with": ["the phases into which the crystal would decompose, in its place", "elemental Cu", "solid Cu₇Te₄ from OQMD", "solid Cu₂HfTe₃ from the Materials Project", "solid CuCo₂Te₄ (structure by analogy)"]}}, "ground_state": {"method": "r²SCAN", "program": "our DFT code", "energy_above_hull_meV_per_atom": 53, "magnetic_order": "none"}, "notes_on_the_results": {"notes": ["Aligned by the mean electrostatic potential, HSE06's valence-band top lies 0.30 eV below r²SCAN's, and its conduction-band bottom 0.04 eV above r²SCAN's, whose gap is 0.06 eV with the supercell's settings. Spin–orbit coupling is left out, and may narrow that gap by up to a few tenths of an eV. Unless it is said below, a deep level stays put while those edges move, so its depth changes by that edge's shift.", "The level (0/−1) isn't given: a further hole may well be held like the one before it, but this method can't show how deeply. It isn't known whether the defect can turn positive.", "At a charge of −1, with four unpaired electrons and 67% of the atoms' spin on one Co, it has 1 S at 2.19 Å, 1 Cu at 2.62 Å and 4 Te at 2.72 to 3.09 Å, where Hf had 1 S at 2.38 Å, 1 Cu at 2.83 Å and 5 Te at 2.84 to 3.11 Å (of which 1 Te is now 3.31 Å away), and lies 0.3 Å off the site.", "These energies put the crystal 53 meV per atom above its competing phases of other formulas, so it is taken as level with them, which narrows the chemical potentials' range or fixes them.", "Where Co has a partly filled d or f shell, its levels are less sure, since r²SCAN misplaces such a shell. The spin isn't settled, since with two unpaired electrons the charge of −1 lies only about 0.08 eV higher than with four.", "These further numbers aren't settled. By r²SCAN's own states, at +1, 0, −1, −2 and −3, (0/−1) lies 0.07 eV inside the valence band.", "These numbers aren't settled, and are only for information. With the Fermi level at the valence-band top, the formation energy came out at 1.41 eV or less at a charge of 0. A bound isn't a run's energy, but that of the next charge with a weakly bound carrier added.", "With the Fermi level at the valence-band top, the formation energy is 2.16 eV at a charge of +1. By these runs that charge is never stable, and in a larger cell the defect may not keep it.", "No growth is in equilibrium with so unstable a crystal. Its own atoms' chemical potentials are on average 0.05 eV higher than those that are used, and one element's may be many times that, which would shift the formation energies, but not the levels."]}, "run_times": {"this_property": ["Our DFT code, r²SCAN single point, 2 runs (12 atoms): 11 s (36 k-points) and 32 s (150 k-points) on 4 vCPUs (Intel Xeon).", "Our DFT code, r²SCAN single point with band energies, 2 runs (12 atoms, 96 k-points): 9 s (bands at 31 k-points) and 17 s (bands at 138 k-points) on 16 vCPUs (Intel Xeon).", "Our DFT code, r²SCAN single point with band energies, 4 runs (12 atoms): from 24 s (96 k-points, bands at 13 k-points) to 30 s (96 k-points, bands at 26 k-points) on 4 vCPUs (Intel Xeon), summing to 1.8 min.", "Our DFT code, HSE06 single point with band energies, 3 runs (12 atoms, 80 k-points): from 5.5 min (bands at 2 k-points) to 8.9 min (bands at 10 k-points) on 16 vCPUs (Intel Xeon), summing to 21 min.", "Our DFT code, HSE06 single point (12 atoms, 80 k-points): 3.6 min on 16 vCPUs (Intel Xeon).", "Our DFT code, r²SCAN DFPT permittivity and Born charges with their ground state (12 atoms, 36 k-points): 6.4 min on 16 vCPUs (Intel Xeon).", "Our DFT code, r²SCAN DFPT Γ-point phonons with their ground state (12 atoms, 36 k-points): 25 min on 16 vCPUs (Intel Xeon).", "pydefect, finite-size charge corrections, 32 runs: 2 to 3 s each on 4 vCPUs (AMD EPYC), summing to 87 s.", "Its runs, timed or not, include those on the perfect crystal, and any on an element, but not those behind its hull of competing phases."]}}